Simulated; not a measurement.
{"formula": "Mg2Ni3In", "space_group": "P6_3/mmc", "property": "plasma frequency and Fermi velocity", "method": {"name": "r²SCAN", "program": "The DFT code and BoltzTraP2 26.3.1", "known_error": "In our tests on 28 metals, its plasma frequencies missed the measured ones by 13% in the median and were mostly too high, most of all in the magnets Fe and FeSn, at 1.7 and 2.6 times the measured."}, "notes": ["BoltzTraP2 interpolated the bands from 1524 irreducible k-points. The sums over the Fermi surface are at 300 K, without spin–orbit coupling. The plasma frequency is Drude's, unscreened. All electrons are taken to have one mean free path λ, which isn't calculated. Correlations that make electrons heavier are left out."], "structure": {"cell": {"a": 5.102, "c": 7.937}, "sites": [["Mg", "4f", "1/3", "2/3", 0.0698], ["Ni", "6h", 0.8206, 0.6412, 0.25], ["In", "2a", 0, 0, 0]], "relaxed_in": "r²SCAN", "starting_structure": "a calculated one from the Alexandria database"}, "values": {"plasma_frequency_eV": 4.49, "rms_fermi_velocity_1e5_m_per_s": 4.6, "resistivity_times_mean_free_path_1e-16_ohm_m2": 11.7, "lowest_plasma_frequency_eV": 3.63, "highest_plasma_frequency_eV": 5.84, "resistivity_times_mean_free_path_along_best_axis_1e-16_ohm_m2": 6.92, "resistivity_times_mean_free_path_along_worst_axis_1e-16_ohm_m2": 17.8}, "ground_state": {"method": "r²SCAN", "program": "dft", "energy_above_hull_meV_per_atom": 35, "magnetic_order": "none"}, "notes_on_the_results": {"notes": ["The plasma frequency is 3.63 eV in the ab plane and 5.84 along c, with a root mean square of 4.49. On their own k-mesh, these sums have 0.54 states per eV and atom at the Fermi level.", "The resistivity times λ is 17.8 × 10⁻¹⁶ Ω m² in the ab plane and 6.92 along c, with a harmonic mean of 11.7."]}, "run_times": {"this_property": ["r²SCAN single point with band energies (12 atoms, 320 k-points, bands at 48 k-points): 38 s on 4 vCPUs (Intel Xeon).", "r²SCAN single point with band energies, 9 runs (12 atoms, 320 k-points): from 9 s (bands at 259 k-points) to 34 s (bands at 630 k-points) on 16 vCPUs, summing to 3.1 min.", "BoltzTraP2, band interpolation and Boltzmann transport, 5 runs (12 atoms, 8 bands): from 3 s (48 irreducible k-points) to 22 s (1,524 irreducible k-points) on 4 vCPUs (AMD EPYC), summing to 42 s.", "Together these used 55 vCPU-minutes."]}}